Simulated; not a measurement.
{"defect": "a dangling bond on Si, backed by three N", "passivant": "B in place of the Si", "place": "5.1 Å into the amorphous Si₃N₄ from interface 2, the N face, (000-1), of Al₀.₂₅Ga₀.₇₅N under Si₃N₄", "stack": "Si₃N₄ on the polar faces of Al₀.₂₅Ga₀.₇₅N", "series": ["one dangling bond's passivants (at H166, a dangling bond on Si, backed by three N) in a stack of Si₃N₄ on the polar faces of Al₀.₂₅Ga₀.₇₅N, by the passivant", "B in place of the Si on the dangling bonds in a stack of Si₃N₄ on the polar faces of Al₀.₂₅Ga₀.₇₅N", "B in place of the X (X is the site's own atom), at the dangling bond that H166 leaves in a stack of Si₃N₄ on the polar faces of Al₀.₂₅Ga₀.₇₅N, and in stacks of the same bonding, by the channel's share of Al"], "model": "The clean cell has 292 atoms and is 11.5 × 11.5 Å in the plane. It repeats 12 Å of Al₀.₂₅Ga₀.₇₅N and 11 Å of amorphous Si₃N₄, with no vacuum. In the plane the Al₀.₂₅Ga₀.₇₅N has r²SCAN's lattice constant of GaN (a = 3.184 Å). About a quarter of each plane's cations are Al, at random, but its band edges are an ordered alloy's. The film is one small network of about 3.0 g/cm³, which stands in for the glass. 10% of its atoms are H, which its band edges and permittivity leave out. Interface 1 has ten Ga–N and three Al–N bonds to the film. Interface 2 has seven N–Si bonds to the film, with three threefold N atoms left unbonded to it. Both faces' bonding was chosen by counting electrons, to fill every bond and to offset the crystal's polarisation. In r²SCAN the highest filled level, which lies mostly on N in the film, is 0.5 eV over the channel's valence edge. The cell has one twofold N atom, five fourfold N atoms and one fivefold Si atom. The cell has the bonds of a model of Si₃N₄ on the polar faces of GaN. That is one of 48 networks that were annealed by switching bonds under a model of springs, with 21 H atoms on chosen sorts of site. The learned potential PET-MAD relaxed the lowest, and r²SCAN chose among eight for a low energy, a clean gap, a small field in the channel and a usual density. The cell was aged until 47 anneals and pushes with PET-MAD proposed nothing that r²SCAN put 0.01 eV lower. r²SCAN then relaxed its atoms and its period. A real interface has many local structures, and this is only one.", "method": "Plane-wave PAW DFT in our DFT code, with waves that fade out about a cutoff of 510 eV and end at 561, the one k-point (¼, ¼, ¼) and 0.01 eV of Gaussian smearing. The meta-GGA r²SCAN and the screened hybrid HSE06 each relaxed all the atoms, at a fixed lattice. The learned potential PET-MAD, which knows no charge, relaxed 12 starts of the bare defect and 14 with the passivant, and proposed their forms. Rough neutral single points, and then the relaxed states' orbitals, suggested which charges could be stable with the Fermi level between about 0.4 and 5.1 eV on HSE06's scale below. No charge past ±4 was tried, nor past ±2 in a cell that differs from the clean one only by an O atom or an added H. r²SCAN relaxed the likeliest forms, and any that were built by rule, with the charge +1, 0 or −1 when bare and 0 or −2 with the passivant. HSE06 relaxed the lowest of them, and further starts. Each charge's lowest state was then solved again with a free spin and a search for lower electronic states. A charge counts only if it stays at the defect, and its periodic images are removed by this study's own solution of Komsa and Pasquarello's model for layered dielectrics. The single points are only of the charges that HSE06 holds. So small a cell can't show a shallow level. A layer's band edges are calculated apart, in the same functional on a k-mesh, and lined up by the potential at its inner atoms. They are the bulk material's, and lack a thin layer's confinement, though a monolayer's are those of the lone sheet. A crystal's have r²SCAN's shift from spin–orbit coupling, which nothing else has, and a glass's lie in the tails of its bands. No energy has vibrations or temperature.", "known_errors": "Against 10 measured activation energies of H₂'s reaction with dangling bonds and of the H's loss, with zero-point terms, HSE06 was 0.35 eV off on average (16% of their size). That missed our marks, but beat predicting no change between like cases. The others' mean misses were: HISS 0.36 eV (17%), r²SCAN 0.39 eV (18%). At the Si and Ge of a channel, its barriers counted from H₂ in the gas were on average 0.33 eV too low (21%), and its energies to free an H atom 0.48 eV too high (18%). Some of the measured barriers count from H₂ dissolved in the oxide, which could move that first error by 0.1 eV (6%) either way. Those are all in Si, SiGe, SiC or SiO₂, and no other material's, passivant's or step's energy was checked. r²SCAN's anharmonic X–H stretches were on average 2.6% from 12 measured ones, some of them on free surfaces. That failed our check, as it did no better between like cases than predicting no change. Against 10 measured levels of dangling bonds at Si and SiC under SiO₂, HSE06 was 0.58 eV off on average (28% of the gap). That failed our check, as it did no better between like cases than predicting no change. On Si its +1/0 levels were on average 0.31 eV too low (28%), and its 0/−1 levels 0.13 eV too high (12%). On SiC those of a C adatom over a second-layer C, which may not be the measured centre, were 2.01 eV too high (62%). On the hollow site, which was tried afterwards, its +1/0 level was 0.43 eV too low (13%), and its 0/−1 level 0.92 eV too high (28%). Against 46 measured levels of main-group defects in bulk crystals, placed in the middle of such stacks' channels, HSE06 gave a value for 43, and was 0.13 eV off on average (7% of the gap). That missed our marks, but beat predicting no change between like cases. Against 24 measured levels of transition metals placed likewise, HSE06 was 0.18 eV off on average (13% of the gap). That passed our check. Against 9 measured levels in insulators, which are less surely assigned, HSE06 gave a value for 7, and was 0.54 eV off on average (8% of the insulator's calculated gap), mostly too low. That missed our marks, but beat predicting no change between like cases. Against 36 measured valence offsets at insulators, HSE06 was 0.73 eV off on average (36% of their size), mostly too low. That missed our marks, but beat predicting no change between like cases. HSE06's isotropic hyperfine couplings were a median of 22% from 9 measured ones. That missed our marks, but beat predicting no change between like cases. This stack's HSE06 barrier for holes from Al₀.₂₅Ga₀.₇₅N into amorphous Si₃N₄, at its (0001) face, is 0.83 eV (19% of the latter layer's calculated gap) under one laboratory's measurement. This stack's HSE06 barrier for electrons from Al₀.₂₅Ga₀.₇₅N into amorphous Si₃N₄, at its (0001) face, is 0.70 eV (94%) over one laboratory's measurement. At the nitride's K centre (a dangling bond on Si with three N behind it), HSE06 had the neutral's spin on that Si, as measured, at 6 of 6 sites, and the measured negative U at 2 of 6 sites (with no value at 1). The mean of its two levels was 1.22 eV too low (27% of the gap). This is no independent check. A 4×4 k-mesh moved r²SCAN's formation energies of seven defects by up to 0.03 eV (about 1%) in a stack on Si that is 12 Å wide, and a Si vacancy's by 0.18 eV (about 5%) in one of 11 Å. The search for forms had one round unless the method says two, and it can miss a lower one, above all in a glass. After one round, a harder search put some charge over 0.1 eV lower in r²SCAN in 18 of 70 random defects, by 0.55 eV on average (19% of those formation energies) and up to 1.3. After two, a third round did so in 8 of 50 others, by 0.47 eV on average (23% of those formation energies) and up to 1.0. A state with fewer than two unpaired electrons had our DFT code's light search for lower electronic states, and its standard one lowered none of 180 such states. In 139 defects, VASP's r²SCAN levels on the same structures differed by 0.02 eV on average (0.8% of the first layer's HSE06 gap). In 73 cases drawn at random, a wider search from another seed found a passivated form over 0.1 eV lower in r²SCAN for 21, by up to 3.44 eV (74% of its binding energy). In 69 cases, VASP's r²SCAN binding energy on the same structures differed by 0.03 eV on average (0.5%).", "notes": ["In HSE06 the valence band of amorphous Si₃N₄ reaches into the gap of Al₀.₂₅Ga₀.₇₅N, to 0.69 eV, so a level or a Fermi level under that lies in that band.", "Bare: A level within about 1 eV of an edge of amorphous Si₃N₄ may be that of a carrier which the glass traps by itself, beside the defect.", "With the passivant: Other charges were tried only in r²SCAN, which gave none that HSE06 took up. This cell can't show a shallow level."], "conventions": "Edges, levels and orbitals count from each functional's own valence edge of Al₀.₂₅Ga₀.₇₅N, where that layer comes nearest to the bare defect. A built-in field makes that edge vary with depth, which moves any energy that changes the charge. A binding energy is what it takes to remove the passivant, and a reaction energy is negative where passivation gives energy off. A solid element has its r²SCAN structure, a dense k-mesh, and no spin unless it's Cr, Mn, Fe, Co or Ni. An energy at an edge or at mid-gap has the Fermi level there in Al₀.₂₅Ga₀.₇₅N, and each defect in its lowest held charge. Atoms keep their numbers in the clean stack, added ones follow those, and z runs across the layers. Each near atom is at its periodic image nearest the defect, so a bond may cross the cell's edge. An IAO charge is an atom's charge in our DFT code's intrinsic atomic orbitals.", "band_edges_eV": {"HSE06": {"Al₀.₂₅Ga₀.₇₅N": {"valence": 0.0, "conduction": 3.72}, "amorphous Si₃N₄": {"valence": 0.69, "conduction": 5.14}}, "HISS": {"Al₀.₂₅Ga₀.₇₅N": {"valence": 0.0, "conduction": 4.6}, "amorphous Si₃N₄": {"valence": 0.63, "conduction": 5.91}}, "TASK": {"Al₀.₂₅Ga₀.₇₅N": {"valence": 0.0, "conduction": 3.68}, "amorphous Si₃N₄": {"valence": 0.79, "conduction": 5.3}}, "r²SCAN": {"Al₀.₂₅Ga₀.₇₅N": {"valence": 0.0, "conduction": 2.9}, "amorphous Si₃N₄": {"valence": 0.75, "conduction": 4.31}}, "G₀W₀ from HSE06, in the bulk crystal, on HSE06's scale, with no like correction to the defect's levels": {"known_error": "G₀W₀'s edges aren't shown to be better than the hybrids'. It has no vertex terms or vibrations, its gap of Si is 1.41 eV, or 26% over the 1.12 measured at room temperature, and a start from r²SCAN made seven crystals' gaps 6 to 15% narrower.", "Al₀.₂₅Ga₀.₇₅N": {"valence": -0.83, "conduction": 3.66}}}, "reaction_energy_at_mid-gap_eV": {"exchanging atoms with α-rhombohedral B and Si": {"HSE06": -1.52, "HISS": -1.43, "r²SCAN": -1.35}}, "effect on the gap of Al₀.₂₅Ga₀.₇₅N": {"bare, it has a deep level in the gap; with the passivant, it is neutral across the gap": ["HSE06", "HISS", "r²SCAN"]}, "lowest_held_charges_as_the_Fermi_level_rises_through_that_gap": {"bare": {"HSE06": ["+1", "0", "−1"], "HISS": ["+1", "0", "−1"], "TASK": ["+1", "0", "−1"], "r²SCAN": ["+1", "0", "−1"]}, "passivated": {"HSE06": ["0"], "HISS": ["0"], "r²SCAN": ["0"]}}, "charge_transition_levels_eV": {"bare": {"+1/0": {"HSE06": 1.84, "HISS": 2.2, "TASK": 1.45, "r²SCAN": 1.22}, "0/−1": {"HSE06": 3.17, "HISS": 3.76, "TASK": 3.02, "r²SCAN": 2.65}}, "passivated": "No deep level was found."}, "agreement_of_the_functionals": {"all_give_the_reaction_with_the_elements_one_sign": true, "all_give_one_effect_on_the_gap": true}, "bare_at_mid-gap_in_HSE06": [{"charge": "0", "net_spin_moment_mu_B": 1, "atoms": [{"atom": "Si165", "bonds_angstrom": {"N287": 1.697, "N257": 1.716, "N252": 1.753}, "bond_angles_degrees": [98.0, 104.1, 116.1], "iao_charge": 1.09, "iao_charge_in_the_clean_stack": 1.24}], "largest_move_of_a_host_atom_angstrom": {"within 5 Å": 0.03, "beyond": 0.01}, "hirshfeld_spins": {"Si165": 0.57}, "hyperfine_couplings_MHz": [{"atom": "Si165", "isotope": "Si-29", "isotropic": -834.8, "principal_values": [-960.0, -772.9, -771.6]}, {"atom": "N252", "isotope": "N-14", "isotropic": 27.4, "principal_values": [23.9, 24.1, 34.4]}, {"atom": "N287", "isotope": "N-14", "isotropic": 18.1, "principal_values": [15.3, 15.7, 23.3]}, {"atom": "N257", "isotope": "N-14", "isotropic": 12.1, "principal_values": [8.6, 8.9, 18.7]}], "localised_orbitals": [{"eV": 1.22, "spin": "up", "filling": 1.0, "share_on_the_near_atoms": 0.83, "largest_shares": {"Si165": 0.46, "N257": 0.09, "N252": 0.08}}, {"eV": 3.98, "spin": "down", "filling": 0.0, "share_on_the_near_atoms": 0.84, "largest_shares": {"Si165": 0.48}}], "included_correction_for_periodic_images_eV": 0.0}], "passivated_in_HSE06": [{"charge": "0", "net_spin_moment_mu_B": 0, "atoms": [{"atom": "B293", "bonds_angstrom": {"N257": 1.426, "N287": 1.452, "N252": 1.484}, "bond_angles_degrees": [111.8, 116.1, 128.8], "iao_charge": 0.4}], "new_bonds_angstrom": {"N252–B293": 1.48, "N257–B293": 1.43, "N287–B293": 1.45}, "largest_move_of_a_host_atom_angstrom": {"within 5 Å": 0.72, "beyond": 0.08}, "included_correction_for_periodic_images_eV": 0.0, "near_atoms_angstrom": {"B293": [0.0, 0.0, 0.0], "N257": [0.08, -1.4, 0.24], "N287": [1.01, 0.45, -0.94], "N252": [-0.74, 0.79, 1.01], "Si233": [2.28, 0.55, 0.26], "Si189": [-1.24, -1.77, 1.28], "Si210": [1.75, -2.06, -0.11], "N260": [1.61, 1.81, 1.22], "Si230": [0.39, 1.35, 2.33], "Si212": [-1.75, 2.09, 0.53], "H170": [0.65, -0.92, -2.75], "N279": [2.66, -1.0, 0.93], "Si225": [1.42, 1.56, -2.18], "N247": [-1.23, 2.78, -1.01], "N273": [-2.91, -1.06, 1.04], "N246": [1.25, 0.02, 3.21], "N248": [-0.98, -1.61, 3.04]}}], "higher_forms_with_the_passivant": {"charge 0": {"r²SCAN": [{"eV_higher": 1.17, "net_spin_moment_mu_B": 0, "new_bonds_angstrom": {"Si189–N252": 1.71, "N257–B293": 1.33, "N287–B293": 1.32}, "broken_bonds_angstrom": {"Si189–N235": 3.0}}]}}, "charges_tried_and_not_held_with_the_passivant": {"r²SCAN": {"−2": "an electron lay in the stack's own empty states, wholly or in part"}}, "run_times": ["r²SCAN relaxation in our DFT code, 5 runs (291 to 292 atoms): 58 to 180 s each on 16 vCPUs (AMD EPYC).", "search of the defect's forms with the learned potential PET-MAD, 2 runs (291 atoms): 319 to 424 s each on 16 vCPUs (AMD EPYC).", "r²SCAN single point with a search for lower states in our DFT code, 4 runs (291 to 292 atoms): 119 to 241 s each on 16 vCPUs (AMD EPYC).", "r²SCAN rough single points on the proposed forms in our DFT code, 3 runs (291 atoms): 45 to 272 s each on 16 vCPUs (AMD EPYC, Intel Xeon).", "HSE06 relaxation in our DFT code (292 atoms): 342 s on 16 vCPUs (AMD EPYC).", "HSE06 single point with a search for lower states in our DFT code, 4 runs (291 to 292 atoms): 37 to 47 s each on one H200.", "HSE06 relaxation in our DFT code, 3 runs (291 atoms): 20 to 26 s each on one H200.", "HISS single point with a search for lower states in our DFT code, 4 runs (291 to 292 atoms): 54 to 76 s each on one H200.", "TASK single point with a search for lower states in our DFT code, 4 runs (291 to 292 atoms): 134 to 199 s each on 16 vCPUs (AMD EPYC).", "r²SCAN relaxation in our DFT code, 4 runs (291 atoms): 13 to 18 s each on one H100.", "r²SCAN single point with a search for lower states in our DFT code (291 atoms): 13 s on one H100.", "HSE06 relaxation in our DFT code (291 atoms): 19 s on one H100.", "HSE06 single point with a search for lower states in our DFT code (291 atoms): 37 s on one H100.", "HISS single point with a search for lower states in our DFT code (291 atoms): 52 s on one H100."]}